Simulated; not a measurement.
{"formula": "Sr2RhPtSn4", "space_group": "Amm2", "property": "plasma frequency and Fermi velocity", "method": {"name": "r²SCAN", "program": "The DFT code and BoltzTraP2 26.3.1", "known_error": "In our tests on 28 metals, its plasma frequencies missed the measured ones by 13% in the median and were mostly too high, most of all in the magnets Fe and FeSn, at 1.7 and 2.6 times the measured."}, "notes": ["BoltzTraP2 interpolated the bands from 192 irreducible k-points. The sums over the Fermi surface are at 300 K, without spin–orbit coupling. The plasma frequency is Drude's, unscreened. All electrons are taken to have one mean free path λ, which isn't calculated. Correlations that make electrons heavier are left out."], "structure": {"cell": {"a": 7.682, "b": 4.379, "c": 11.817}, "sites": [["Sr", "2a", 0, 0, 0], ["Sr", "2b", 0.5, 0, 0.1182], ["Rh", "2a", 0, 0, 0.2717], ["Pt", "2b", 0.5, 0, 0.8449], ["Sn", "4c", 0.1972, 0, 0.7134], ["Sn", "4c", 0.2956, 0, 0.4015]], "relaxed_in": "r²SCAN", "starting_structure": "a calculated one from the Open Quantum Materials Database"}, "values": {"plasma_frequency_eV": 4.28, "rms_fermi_velocity_1e5_m_per_s": 6.91, "resistivity_times_mean_free_path_1e-16_ohm_m2": 19.2, "lowest_plasma_frequency_eV": 3.79, "highest_plasma_frequency_eV": 4.58, "resistivity_times_mean_free_path_along_best_axis_1e-16_ohm_m2": 16.8, "resistivity_times_mean_free_path_along_worst_axis_1e-16_ohm_m2": 23.6}, "ground_state": {"method": "r²SCAN", "program": "dft", "energy_above_hull_meV_per_atom": 8, "magnetic_order": "none"}, "notes_on_the_results": {"notes": ["The plasma frequency is 4.58 eV along a, 4.41 along b and 3.79 along c, with a root mean square of 4.28. On their own k-mesh, these sums have 0.36 states per eV and atom at the Fermi level.", "The resistivity times λ is 16.8 × 10⁻¹⁶ Ω m² along a, 18.5 along b and 23.6 along c, with a harmonic mean of 19.2."]}, "run_times": {"this_property": ["r²SCAN single point with band energies (8 atoms, 240 k-points, bands at 83 k-points): 36 s on 4 vCPUs (AMD EPYC).", "r²SCAN single point with band energies, 2 runs (8 atoms, 240 k-points): 19 s (bands at 192 k-points) and 23 s (bands at 320 k-points) on 16 vCPUs (AMD EPYC).", "BoltzTraP2, band interpolation and Boltzmann transport, 2 runs (8 atoms, 5 bands): 5 s (83 irreducible k-points) and 5 s (192 irreducible k-points) on 4 vCPUs (AMD EPYC).", "Together these used 14 vCPU-minutes."]}}